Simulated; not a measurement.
{"film": "TiSi2", "face": "C49-TiSi₂(021)", "precursor": "TiBr4", "co_reactants": ["Si2H6"], "about": "A calculated cycle of thermal atomic layer deposition (ALD), in growth on one face of the film itself, so it says nothing of nucleation on another material. Its values are calculated, and use a measurement only where they say so. The precursor and the process may never have been tried, and volatility wasn't calculated. * marks an adsorbed species, (g) a gas and (s) a solid. Formulas show which atoms are joined, and no multiple bonds.", "caveat": "In rev-vdW-DF2's tests of this slab with Cl, CO and an adatom, a finer k-mesh than the energies' moved an energy of adsorption by up to 0.010 eV (0.7%), a wider cell (where the site was the same) by 0.01 eV (0.8%), and more held layers by 0.04 eV (3.3%), where the percentages are of those energies' mean size. By rev-vdW-DF2's static energies this ending would take up more Si even at the film's Si-poor limit, so a lone fragment here binds to a face that would probably be partly covered. The solid TiSi2 of a cycle's reactions is the usual form, against which this one's static energy is -0.015 eV an atom in rev-vdW-DF2. The film is taken to be this form of the crystal, though it may grow in another, or be amorphous.", "series": ["Thermal ALD on C49-TiSi₂(021) with Si2H6, in which the metal's precursor changes", "Thermal ALD on C49-TiSi₂(021) from TiBr4, in which the co-reactant changes", "Thermal ALD from TiBr4 and Si2H6, in which the film or its face changes"], "conditions": "TiBr4 at 10 Pa for 2 s, then Si2H6 at 100 Pa for 10 s, each followed by 5 s in vacuum.", "method": {"slab": "The slab was cut from the crystal at rev-vdW-DF2's lattice (a = 3.537, b = 13.585, c = 3.572 Å), and is 8.6 Å thick, with its lowest 56% of atoms held and Si outermost. In rev-vdW-DF2 it had the lowest surface energy, by only 0.1%, of 34 endings of 9 low-index faces that aren't polar, each in its smallest cell, at chemical potentials midway between those of the film's equilibria with its two neighbouring solids.", "dft": "Plane-wave PAW DFT in our DFT code. Each adsorbed fragment and each step was calculated alone on a slab about 11 to 14 Å wide. Learned potentials proposed poses and paths, and rev-vdW-DF2 gave the structures and the adsorbates' harmonic vibrations. r²SCAN+rVV10, optB88-vdW and RPBE are single points on those. optB88-vdW is close kin to rev-vdW-DF2, so their agreement shows little. RPBE has no dispersion, and can leave a molecule unbound on those structures, which acts as a false barrier to its landing, so its kinetics means little for bulky precursors.", "network": "The steps were listed by rule: the loss of each ligand, the scissions of small fragments, chosen transfers of H and of ligands, and the ways to volatile products. A step outside that list may be faster. A metal complex or silane that any of our cycles doses is taken only in the pose in which it lands, even where a step makes it on the face. Some have a form that is lower by 0.2 to about 2 eV, so such a step can be far too slow.", "rates": "Harmonic transition-state theory, on the adsorbates' own modes less a saddle's lowest, with those under 50 cm⁻¹ raised to that, and ideal gases with their full entropy. There's no tunnelling, and equivalent paths count once. Diffusion and a molecule's landing in its adsorbed state are assumed to have no barrier. An atom joins or leaves a solid, with no barrier, as a bare adatom. On a flat face a lone one usually lies well above the solid, so the last ligand may leave more easily at a real step or island. A metal atom can also do so with one of the face's O, as at a kink, and in a further run with one halogen. Either can give etching, which may or may not be real. Where DFT's layers of a compound film's own elements, or of Al or Zn, gather into islands, atoms also pass straight between those and the solids, which can speed etching as well as growth, though a step's values are a lone adatom's. Other atoms first have to leave theirs.", "simulation": "Our own mean-field rate equations, with 15 sites a nm² and nothing fitted to measurements, ran from the clean face for up to 100 cycles. Residues can go on building up for thousands, so even a growth that isn't marked as still changing may later fall, or stop. By-products never return, one with a metal, Si or B but no C or H leaves no faster than its vapour pressure in that functional allows (where it isn't also a reactant, and the calculated solids and 100 Pa of O2 can make it up; RPBE's is often many powers of ten above the others', and can give false etching), and the face keeps its structure. In a cycle, residues stay on top and block the face, and a solid that their chemical potentials favour is only noted. The precursor was also run by itself, on the steps that all its cycles on this face share, and once more with its metal's carbides, nitrides, oxides and phosphides free to grow and one atomic layer of the film within reach. Any carbon of its own can also become graphite, with no barrier, in a third such run, and in no other. In those three its own O, and its N except on a nitride, are crowded as its other fragments are. No other solid has a surface of its own, so the model can miss the growth of an oxide that ends a real window. The cycles ended sooner only where they repeated exactly, or were very slow to integrate. Any others are marked as still changing if their deposit varied by over 5% plus 0.005 atoms a nm² in the last 30, unless they swing. A swing's mean can depend on the time steps. The metal and each calculated compound of the film's two elements can grow, with no barrier to nucleation or to mixing, though a bare metal atom reaches a compound only through its pure solid, and one atomic layer of the earlier film can react in each cycle, or in the whole of a reactant's run by itself. Many windows rest on that depth. Si or B that nothing takes up stays adsorbed, so its dose limits itself by assumption. Bare foreign adatoms that are under 1e-20 a site name no solid, unless the face also holds islands of them, or bare carbon chains.", "crowding": "A fragment's binding weakens as in DFT's layers of it, or of one with the same two or more atoms other than H, and steeply beyond the densest, which a small cell can make too sharp for a large ligand. Any other, and NH3, is raised by the layer's spreading pressure times its van der Waals footprint, and if it's volatile by at most its binding. Any attraction in DFT's layers is left out, unless single atoms gather into islands. A gas with a calculated vapour pressure counts as volatile above 1e-4 Pa, a sharp switch that can itself start or stop the growth. Only this cycle's own layers lend their curves, so another cycle on this face may crowd the same fragment differently. A molecule that may lie on top of the layer takes almost no room, so one that evaporates slowly can pile up past a layer. A metal complex's saddle is raised as its reactants are, and any other by the mean of its two sides. There are no hydrogen bonds between unlike species, so NH3 and H2O are hindered too much. In 5678 of our rev-vdW-DF2 calculations of a fragment or a saddle in a layer of another, made after this rule was chosen, the mean rise was 0.52 eV, and 0.80 eV by this rule, whose mean error was 0.50 eV (77% of the rises' mean size). 40% of those layers were of O, CO, Cl or F, and 75% on pure metals. A full layer can jam, since a step's products need their whole size in it, which can give a false lack of growth. Growth can be very sensitive to those sizes: making one residue 7% smaller cut one cycle's a hundredfold, and giving fragments that differ only in H their own sizes, in place of one, moved some onsets by over 200 K, in several functionals alike. The model also assumes that H crowds only H, that bare metal atoms crowd only each other, that a co-reactant's own O, N, halogen, Si, B, Al or Zn species crowd only each other (but for O beside a halide or oxide precursor), and that all the rest crowd each other. In DFT's layers those groups do crowd each other. The assumption stands in for a real layer's defects and for reactions on top of it, so the groups' amounts can add up to more than a real face holds. One further run has a single group."}, "checks_against_measurements": ["This model missed our pass mark against published processes (70% of each outcome right, and temperatures within 50 K, better than guessing their median and 75% in order). So did an earlier version, whose cases guided its changes. It ran at its own doses, on flat faces, and is fitted to no case, but wasn't built blind to any. Growth counted, self-limited or not, at any temperature that the paper tried, unless one foreign solid stayed favoured. The figures are rev-vdW-DF2's. Its new cases are too few for a pass. Of 6 processes that grew the metal, it grew it in 3, but all of those are just old cases with one more dose. In 6 that grew an oxide or a nitride, it grew no metal, but nothing else either. For 7 precursors, its temperatures of decomposition were a mean 219 K from the published ones (42% of the absolute temperature; +162 K with its sign), or 120 K (23%; +40 K) if their carbon can become graphite, against 85 K for guessing their median. Many of the published ones are only upper bounds, and one is disputed. On the old cases, which are no test of the changes, it grew the metal in 19 of the 24 that did (RPBE in 4, and rev-vdW-DF2 in 2 if every adsorbate crowds every other), and wrongly in 3 of the 11 that didn't. It was off by 78 K (16%; +58 K) in 18 lowest reported temperatures of growth, against 47 K for guessing, and by 267 K (50%; +255 K) in 8 of decomposition, or 126 K (24%; +37 K) with graphite, against 86 K. Temperatures outside 50 to 650 °C count as those ends, and without graphite 9 of the 15 precursors didn't decompose below 650 °C. Most of the processes that grew the metal burn the ligands of Ru, Rh or Ir, and none confirms the model's growth from a chloride, or of a silicide or an aluminide.", "The model also missed our pass mark on published processes for Co, Cu, Ni, Pt, W and four nitrides, with no silicide or aluminide among them. They were listed beforehand, but the model was then changed after runs on closely related cycles, and a few weren't calculated. In rev-vdW-DF2 it grew the metal in 13 of 15 that did (7 if every adsorbate crowds every other, and 4 in RPBE), though two of those were only a Cu precursor's own decomposition. The count stayed at 13 until more of nitrogen's steps were added, which made it 14, but that came after these results had been seen, so the gain is no test. It grew the metal in just 2 of 12 more that had been set aside as poorer tests. It grew a conducting nitride in 2 of 10 that did, and only from 450 °C. Of 28 that gave an oxide, another nitride or nothing, it wrongly grew the conductor in 11 (4 with that crowding), and nothing in 14. With O₂ or O₃ as the only co-reactant, all 12 processes of Co, Cu, Ni and W really gave oxides, but it gave the metal in 7. It was off by a mean 122 K (23% of the absolute temperature; +89 K with its sign) in 11 lowest reported temperatures of growth, most of all on the nitrides, against 79 K for guessing their median. In 11 temperatures of decomposition, many only bounds and none on Cu or Ni, it was off by 264 K (51%; +264 K), or 135 K (26%; +84 K) with graphite, against 66 K. Those figures count as 650 °C the 2 that didn't grow below that, and the 7 that didn't decompose (1 with graphite).", "Against the tabulated enthalpies of 26 whole reactions of 12 precursors (halides, carbonyls and RuO₄), for each molecule of precursor, the mean absolute error was 1.57 eV (47% of the mean size) in rev-vdW-DF2, 1.59 (47%) in r²SCAN+rVV10, 1.94 (57%) in optB88-vdW and 1.76 (52%) in RPBE. Every one was too far uphill in every method, so the methods' spread doesn't show this error. VASP repeated three of them in all but RPBE, and was a further 0.05 to 0.36 eV uphill (2% to 13% of the error). In rev-vdW-DF2, 93 differences between them of over 0.3 eV (5.1 on average) were 15% off, and 95% had the right sign. So rev-vdW-DF2 missed our pass mark (0.5 eV and 15%). For 3 that burn two precursors' ligands, the mean absolute error was 5.53 eV (8.9% of the mean size) in rev-vdW-DF2, 4.46 (7.1%) in r²SCAN+rVV10, 5.67 (9.1%) in optB88-vdW and 4.88 (7.8%) in RPBE. So rev-vdW-DF2 missed our pass mark (the same).", "Against 15 barriers of small molecules on Ru, Rh, Ir and NiAl, derived from measurements (three are those of functionals that match molecular beams, one of them RPBE), the mean absolute error was 0.41 eV (46% of the mean size) in rev-vdW-DF2, 0.50 (55%) in r²SCAN+rVV10, 0.35 (39%) in optB88-vdW and 0.16 (18%) in RPBE. On average rev-vdW-DF2 put the 7 from the gas 0.56 eV (77%) too low, the 5 splittings on the surface 0.29 eV (31%) too low and the 3 recombinations 0.28 eV (22%) too high. In rev-vdW-DF2, 29 differences between them of over 0.2 eV (0.87 on average) were 58% off, and 86% had the right sign. So rev-vdW-DF2 missed our pass mark (0.2 eV and 25%, with differences under 50% off and 85% right in sign). RPBE met it. Trends between faces are barely tested. No measured case had a halogen, a precursor or a large ligand, or was on Mo or a silicide.", "Against 9 binding energies of H, O and small molecules on Ru, Rh and Ir, derived from measurements, the mean absolute error was 0.33 eV (29% of the mean size) in rev-vdW-DF2, 0.49 (43%) in r²SCAN+rVV10, 0.33 (29%) in optB88-vdW and 0.29 (25%) in RPBE. In rev-vdW-DF2, all of them were too strong. RPBE's error is mostly that of NH₃ and two alkanes, which it binds too weakly or not at all. In rev-vdW-DF2, 7 differences between them of over 0.2 eV (0.61 on average) were 25% off, and 100% had the right sign. So rev-vdW-DF2 missed our pass mark (0.2 eV and 25%, with differences under 50% off and 85% right in sign). Trends between faces are barely tested. No measured case had a halogen, a precursor or a large ligand, or was on Mo or a compound."], "this_network": {"fragments": 27, "steps": {"with a saddle": 27, "with no saddle on their lowest proposed path": 3, "with an estimated top": 6, "dropped, since a fragment of theirs falls apart by itself": 1}, "layers": 6}, "how_steps_are_given": "Each functional's list is the reaction energy and the barrier (electronic, in eV), and log10 of the rate constant per second at 200, 300 and 400 °C. All are for the bare face, and count from reactants that lie apart, so crowding changes them. A rate is the constant times each reactant's coverage, and a landing's is for one site at its dose's pressure. The bonds and the prefactor are rev-vdW-DF2's, and the prefactor goes with the electronic barrier at 300 °C. The lists of fastest steps rank only scissions, chosen transfers and desorption, and not additions or most other reverse steps, which may be faster.", "cycle": {"simulation": "rev-vdW-DF2's at 325 °C", "outcome": "self-limited growth", "its last cycle's balance for each Ti atom, to two figures, without traces but with side reactions, which an endless supply of gas can make huge": "TiBr4(g) + 2 Si2H6(g) → TiSi2(s) + 2 SiBr2(g) + 6 H2(g)", "route": "One closed route along that cycle's net flows, for one unit of TiSi2. Others run beside it, so its net reaction needn't be the balance.", "net": {"reaction": "TiBr4(g) + 2 Si2H6(g) → TiSi2(s) + 2 SiBr2(g) + 6 H2(g)", "electronic energy, and free energy at 200, 300 and 400 °C with each gas at 1 bar, in eV": {"rev-vdW-DF2": [2.14, -0.85, -1.41, -1.98], "r²SCAN+rVV10": [3.0, 0.0, -0.56, -1.12], "optB88-vdW": [2.67, -0.33, -0.89, -1.45], "RPBE": [2.69, -0.31, -0.87, -1.44]}, "agreement": "The functionals agree on the sign at 300 °C, where they differ by up to 0.85 eV, or 91% of its mean size.", "by_other_methods": {"about": "Enthalpy at 298 K, partly from measurement. The gases and the solid's free atoms are in each method, in Gaussians, with rev-vdW-DF2's vibrations. The atoms condense by their elements' measured enthalpies of sublimation (CRC Handbook, 2000), and a compound forms from its elements in rev-vdW-DF2. It has no spin–orbit coupling, whose lowering of a heavy atom would put deposition further downhill. No rate or simulation uses it. Against the tabulated enthalpies of 12 reductions of gaseous halides and oxides by H₂, the mean absolute error was 0.46 eV (20% of the mean size) in ωB97M-V, 0.55 (23%) in ωB97M(2) and 0.35 (15%) in CCSD(T). So ωB97M-V missed our pass mark (0.5 eV and 15%). On the 26 reactions by which the slabs' methods were checked, the mean absolute error was 0.72 eV (21% of the mean size) in ωB97M-V, 0.85 (25%) in ωB97M(2) and 0.32 (9.4%) in CCSD(T). On the 3 that burn ligands, the mean absolute error was 1.68 eV (2.7% of the mean size) in ωB97M-V, 1.68 (2.7%) in ωB97M(2) and 0.32 (2.1%) in CCSD(T) (on the 1 that gave a value). No scored case had Rh or Ir.", "enthalpy_at_25_°C_eV": {"CCSD(T)": 1.76, "ωB97M-V": 1.06, "ωB97M(2)": 1.83}}}, "doses": [{"dose": "TiBr4", "sum": "TiBr4(g) + 4 Si* → TiSi2(s) + 2 SiBr2(g)", "steps": [{"step": "TiBr4(g) → TiBr4*", "rev-vdW-DF2": [-0.54, 0.0, 3.6, 3.6, 3.5], "r²SCAN+rVV10": [-0.53, 0.0, 3.6, 3.6, 3.5], "optB88-vdW": [-0.66, 0.0, 3.6, 3.6, 3.5], "RPBE": [0.25, 0.25, -3.3, -2.5, -2.0]}, {"step": "TiBr4* → TiBr3* + Br*", "note": "Its top is the highest of several saddles.", "rev-vdW-DF2": [-1.57, 0.06, 11.7, 11.8, 11.9], "r²SCAN+rVV10": [-1.75, 0.05, 11.8, 11.9, 11.9], "optB88-vdW": [-1.42, 0.07, 11.6, 11.8, 11.8], "RPBE": [-0.56, 0.31, 9.1, 9.6, 10.0], "bonds_at_the_saddle": "Ti–Br 2.37 Å", "log10_prefactor": 12.3}, {"step": "TiBr3* → TiBr2* + Br*", "rev-vdW-DF2": [-0.2, 0.49, 7.9, 8.8, 9.4], "r²SCAN+rVV10": [-0.24, 0.59, 6.8, 7.9, 8.7], "optB88-vdW": [-0.06, 0.59, 6.9, 8.0, 8.7], "RPBE": [-0.42, 0.17, 11.4, 11.7, 11.9], "bonds_at_the_saddle": "Ti–Br 3.22 Å", "log10_prefactor": 13.1}, {"step": "TiBr2* → TiBr* + Br*", "rev-vdW-DF2": [-0.33, 0.28, 9.4, 9.9, 10.3], "r²SCAN+rVV10": [-0.36, 0.19, 10.4, 10.8, 11.0], "optB88-vdW": [-0.31, 0.25, 9.8, 10.2, 10.5], "RPBE": [-0.35, 0.02, 12.2, 12.2, 12.2], "bonds_at_the_saddle": "Ti–Br 3.42 Å", "log10_prefactor": 12.4}, {"step": "TiBr* → Ti* + Br*", "rev-vdW-DF2": [0.62, 1.03, 1.2, 3.1, 4.5], "r²SCAN+rVV10": [0.61, 1.15, -0.1, 2.0, 3.5], "optB88-vdW": [0.7, 1.04, 1.1, 3.1, 4.4], "RPBE": [0.83, 1.34, -2.1, 0.3, 2.1], "bonds_at_the_saddle": "Ti–Br 2.99 Å", "log10_prefactor": 12.2}, {"step": "Br* + Si* → SiBr*", "times": "2", "rev-vdW-DF2": [0.23, 0.78, 4.1, 5.5, 6.5], "r²SCAN+rVV10": [0.28, 0.92, 2.6, 4.3, 5.5], "optB88-vdW": [0.28, 0.86, 3.3, 4.9, 6.0], "RPBE": [-0.01, 0.61, 5.9, 7.0, 7.8], "bonds_at_the_saddle": "Si–Br 2.79 Å", "log10_prefactor": 12.4}, {"step": "SiBr* + Br* → SiBr2*", "times": "2", "rev-vdW-DF2": [0.82, 1.05, 1.5, 3.5, 4.8], "r²SCAN+rVV10": [0.84, 1.22, -0.3, 2.0, 3.6], "optB88-vdW": [0.7, 0.91, 3.0, 4.7, 5.9], "RPBE": [0.67, 1.14, 0.5, 2.7, 4.1], "bonds_at_the_saddle": "Si–Br 2.73 Å", "log10_prefactor": 12.7}, {"step": "SiBr2* → SiBr2(g)", "times": "2", "rev-vdW-DF2": [2.17, 2.17, -5.1, -1.2, 1.4], "r²SCAN+rVV10": [2.56, 2.56, -9.2, -4.6, -1.5], "optB88-vdW": [2.13, 2.13, -4.6, -0.9, 1.7], "RPBE": [1.46, 1.46, 2.5, 5.0, 6.7], "log10_prefactor": 17.9}, {"step": "Ti* → Ti(s)", "reaction_energy_eV": {"rev-vdW-DF2": 0.47, "r²SCAN+rVV10": 0.6, "optB88-vdW": 0.43, "RPBE": 0.49}}, {"step": "1/2 Ti(s) + Si* → 1/2 TiSi2(s)", "times": "2", "reaction_energy_eV": {"rev-vdW-DF2": -0.81, "r²SCAN+rVV10": -0.82, "optB88-vdW": -0.71, "RPBE": -0.78}}]}, {"dose": "Si2H6", "sum": "2 Si2H6(g) → 6 H2(g) + 4 Si*", "steps": [{"step": "Si2H6(g) → Si2H6*", "times": "2", "rev-vdW-DF2": [-0.37, 0.0, 5.0, 5.0, 4.8], "r²SCAN+rVV10": [-0.34, 0.0, 5.0, 4.9, 4.6], "optB88-vdW": [-0.39, 0.0, 5.0, 5.0, 4.9], "RPBE": [0.39, 0.39, -2.4, -1.5, -0.8]}, {"step": "Si2H6* → SiH3SiH2* + H*", "times": "2", "rev-vdW-DF2": [-1.21, 0.08, 12.4, 12.4, 12.5], "r²SCAN+rVV10": [-1.38, 0.04, 12.8, 12.7, 12.7], "optB88-vdW": [-1.03, 0.14, 11.7, 11.9, 12.0], "RPBE": [-0.91, 0.13, 11.9, 12.0, 12.1], "bonds_at_the_saddle": "Si–H 1.81 Å", "log10_prefactor": 13.1}, {"step": "SiH3SiH2* → SiH2* + SiH3*", "times": "2", "rev-vdW-DF2": [-0.47, 0.45, 8.5, 9.3, 9.8], "r²SCAN+rVV10": [-0.65, 0.5, 7.9, 8.8, 9.4], "optB88-vdW": [-0.47, 0.59, 7.0, 8.1, 8.8], "RPBE": [-0.43, 0.47, 8.3, 9.1, 9.7], "bonds_at_the_saddle": "Si–Si 2.65 Å", "log10_prefactor": 13.2}, {"step": "SiH3* → SiH2* + H*", "times": "2", "rev-vdW-DF2": [-0.03, 0.55, 7.9, 8.8, 9.4], "r²SCAN+rVV10": [-0.17, 0.63, 7.0, 8.1, 8.9], "optB88-vdW": [0.05, 0.58, 7.6, 8.6, 9.2], "RPBE": [0.04, 0.59, 7.4, 8.4, 9.1], "bonds_at_the_saddle": "Si–H 2.31 Å", "log10_prefactor": 13.6}, {"step": "SiH2* → SiH* + H*", "times": "4", "rev-vdW-DF2": [-0.49, 0.2, 11.7, 12.0, 12.3], "r²SCAN+rVV10": [-0.51, 0.33, 10.4, 10.9, 11.3], "optB88-vdW": [-0.42, 0.29, 10.8, 11.3, 11.6], "RPBE": [-0.53, 0.17, 12.0, 12.3, 12.5], "bonds_at_the_saddle": "Si–H 2.15 Å", "log10_prefactor": 13.8}, {"step": "SiH* → Si* + H*", "times": "4", "rev-vdW-DF2": [0.02, 0.42, 8.8, 9.5, 10.0], "r²SCAN+rVV10": [-0.03, 0.46, 8.4, 9.2, 9.7], "optB88-vdW": [-0.03, 0.39, 9.2, 9.8, 10.2], "RPBE": [0.08, 0.49, 8.1, 8.9, 9.5], "bonds_at_the_saddle": "Si–H 2.14 Å", "log10_prefactor": 13.2}, {"step": "2 H* → H2*", "times": "6", "note": "Its top is the highest of several saddles.", "rev-vdW-DF2": [0.77, 0.95, 3.6, 5.5, 6.8], "r²SCAN+rVV10": [0.99, 1.16, 1.5, 3.7, 5.3], "optB88-vdW": [0.72, 0.92, 4.0, 5.9, 7.1], "RPBE": [0.57, 0.84, 4.9, 6.5, 7.7], "bonds_at_the_saddle": "H–H 0.77 Å", "log10_prefactor": 13.9}, {"step": "H2* → H2(g)", "times": "6", "rev-vdW-DF2": [0.05, 0.05, 11.1, 11.0, 11.0], "r²SCAN+rVV10": [0.04, 0.04, 11.2, 11.1, 11.0], "optB88-vdW": [0.06, 0.06, 11.0, 10.9, 10.9], "RPBE": [-0.01, 0.0, 11.7, 11.5, 11.4], "log10_prefactor": 11.5}]}]}, "competing_reactions": {"fastest_steps_of_each_reactant_and_ligand": {"TiBr4*": [{"step": "TiBr4* → TiBr4(g)", "rev-vdW-DF2": [0.54, 0.54, 11.5, 12.3, 12.8], "r²SCAN+rVV10": [0.53, 0.53, 11.5, 12.3, 12.8], "optB88-vdW": [0.66, 0.66, 10.1, 11.2, 11.9], "RPBE": [-0.25, 0.0, 13.0, 13.1, 13.1], "log10_prefactor": 17.0}, {"step": "TiBr4* → TiBr3* + Br*", "values": "as above"}, {"step": "TiBr4* + Si* → TiBr3* + SiBr*", "note": "Its top isn't a converged saddle, but is held where a learned potential's was.", "rev-vdW-DF2": [-1.34, 0.16, 10.3, 10.6, 10.8], "r²SCAN+rVV10": [-1.47, 0.2, 9.9, 10.3, 10.5], "optB88-vdW": [-1.14, 0.27, 9.2, 9.7, 10.0], "RPBE": [-0.56, 0.27, 9.1, 9.7, 10.0], "log10_prefactor": 12.1}], "Si2H6*": [{"step": "Si2H6* → Si2H6(g)", "rev-vdW-DF2": [0.37, 0.37, 12.3, 12.9, 13.1], "r²SCAN+rVV10": [0.34, 0.34, 12.7, 13.1, 13.1], "optB88-vdW": [0.39, 0.39, 12.2, 12.8, 13.1], "RPBE": [-0.39, 0.0, 13.0, 13.1, 13.1], "log10_prefactor": 16.2}, {"step": "Si2H6* → SiH3SiH2* + H*", "values": "as above"}, {"step": "Si2H6* → 2 SiH3*", "note": "Its top isn't a converged saddle, but is held where a learned potential's was. In DFT further bonds parted beyond its top.", "rev-vdW-DF2": [-1.65, 0.16, 10.6, 10.8, 11.1], "r²SCAN+rVV10": [-1.87, 0.18, 10.4, 10.7, 10.9], "optB88-vdW": [-1.55, 0.17, 10.5, 10.8, 11.0], "RPBE": [-1.39, 0.16, 10.6, 10.9, 11.1], "log10_prefactor": 12.3}]}, "the_precursor_alone": {"about": "One dose and purge of the precursor on the clean face at 400 °C, in rev-vdW-DF2's simulation.", "gases_given_off_less_taken_up_per_nm2": {"TiBr4(g)": -1.8, "TiBr3(g)": 1.2, "SiBr2(g)": 0.012}, "left_on_each_nm2": {"Si*": 3.8, "Br*": 3.5, "TiBr*": 0.15}, "one_of_its_routes": "TiBr4(g) → TiBr3(g) + Br*", "steps": [{"step": "TiBr4(g) → TiBr4*", "values": "as above"}, {"step": "TiBr4* → TiBr3* + Br*", "values": "as above"}, {"step": "TiBr3* → TiBr3(g)", "rev-vdW-DF2": [2.66, 2.66, -8.8, -4.1, -0.8], "r²SCAN+rVV10": [2.61, 2.61, -8.3, -3.6, -0.4], "optB88-vdW": [2.64, 2.64, -8.6, -3.9, -0.7], "RPBE": [1.04, 1.04, 8.5, 10.2, 11.4], "log10_prefactor": 19.3}]}, "by_thermodynamics": {"about": "Each reactant's most favourable overall reaction by itself or with the film, whatever its rate, among the calculated solids and this network's gases, by rev-vdW-DF2's free energy at 300 °C.", "TiBr4": "none", "Si2H6": {"reaction": "Si2H6(g) → 2 Si(s) + 3 H2(g)", "electronic energy, and free energy at 200, 300 and 400 °C with each gas at 1 bar, in eV": {"rev-vdW-DF2": [-0.58, -1.56, -1.74, -1.92], "r²SCAN+rVV10": [-0.48, -1.46, -1.64, -1.82], "optB88-vdW": [-0.52, -1.49, -1.67, -1.86], "RPBE": [-0.12, -1.1, -1.28, -1.46]}, "agreement": "The functionals agree on the sign at 300 °C, where they differ by up to 0.46 eV, or 29% of its mean size."}}, "decomposition_in_the_gas": {"method": "Single points in Gaussian bases in our DFT code, on PBE0-D3(BJ) structures, for the single steps that a search with the learned potential OrbMol-v2 found likeliest. Saddles have transition-state theory's rates, and bonds that break without one a ceiling, from rejoining at every collision. The rates are for 10 Pa of the vapour in 100 Pa of N2, and are forward ones alone, so less is lost where the products rejoin. Surfaces, chains and routes of several steps aren't counted, and can be far faster. Against 5 measured rates of silanes' and aluminium alkyls' eliminations at high pressure, the rates were off by a mean factor of 18.1 in ωB97M-V, 19.8 in PBE0-D3(BJ) and 86.0 in r²SCAN-D4. As free-energy barriers, in ωB97M-V, 8 differences between them of over 0.2 eV (0.68 on average) were 29% off, and 100% had the right sign. So ωB97M-V missed our pass mark (tenfold, with differences under 50% off and 85% right in sign). No transition metal's rate was checked, nor the slowing at low pressure. These rates aren't in the simulation.", "TiBr4": {"fastest_at_400_°C": "TiBr4 → TiBr3 + Br", "doubts": ["Some of these results are doubtful; see the notes after them."], "log10 of a ceiling on the calculated channels' forward rate per second at 200, 300 and 400 °C": {"ωB97M-V": [-13.8, -9.1, -5.9], "PBE0-D3(BJ)": [-16.9, -11.6, -7.9], "r²SCAN-D4": [-20.5, -14.4, -10.3], "ωB97M(2)": [-18.9, -13.2, -9.3], "CCSD(T)": [-18.2, -12.6, -8.8]}, "notes_on_the_results": {"doubts": ["ωB97M-V's energy of TiBr4 → TiBr3 + Br is 44 kJ/mol below CCSD(T)'s 334 (both electronic), so the main value is unsure."]}}, "Si2H6": {"fastest_at_400_°C": "Si2H6 → SiH4 + SiH2", "doubts": ["Some of these results are doubtful; see the notes after them."], "log10 of the calculated channels' forward rate per second at 200, 300 and 400 °C": {"ωB97M-V": [-7.6, -3.8, -1.2], "PBE0-D3(BJ)": [-9.8, -5.4, -2.5], "r²SCAN-D4": [-9.9, -5.5, -2.6], "ωB97M(2)": [-8.0, -4.1, -1.5], "CCSD(T)": [-8.0, -4.1, -1.5]}, "notes_on_the_results": {"doubts": ["This molecule is one of the check's. At 327 °C and high pressure, ωB97M-V's rate for single molecules is 25 times too fast."]}}}}, "simulated_growth": {"about": "Simulated every 25 °C. Growth is the metal's atoms a nm² in the last cycle, and counts from 0.15. It's unlimited, as in chemical vapour deposition, if it's over 30 or if a dose of the precursor by itself still deposits over a quarter as much after 200 to 1,900 s of it, on the shared steps, which lack any traps or routes that this cycle's add. That deposit may then still be changing, by tenfold or more. What one reactant deposits otherwise is named at about that share, and etching is a net loss of the metal. Such rates assume an endless supply of gas. Self-limited growth needn't be saturated, since the cycle may clear the residues that stop a reactant by itself. A window is where growth is self-limited, the metal's share of the deposit is within 9 at.% of the film's, the precursor doesn't go on depositing with its residues, and no foreign solid is named. One is named only if it's favoured at the end of every dose (in unlimited growth, of the precursor's), among the elements and the incomplete set of compounds, nearly all binary, that were calculated. The face also has to hold over one atom a nm² of each of its foreign elements, even if only in whole ligands, so a solid may be favoured within a window too. Of several, the one that gains most for each of its atoms is named, though another may be more stable. All four functionals put every checked deposition from a halide, a carbonyl or RuO4 too far uphill, by about half of its enthalpy's mean size, so a lack of growth, or etching, may be false even where they agree.", "rev-vdW-DF2": {"°C": [100, 150, 200, 250, 300, 350, 400], "Ti in a cycle": [0, 0, 0.021, 0.22, 0.86, 1.3, 1.8], "Si in a cycle": [0.005, 0, 0.041, 0.44, 1.7, 2.7, 3.5], "Ti from the precursor alone": [0.011, 0, 0, 0, -0.0072, -0.012, "etches all within reach"], "still_changing_in_the_last_cycle": "100 °C", "at_225_°C_where_the_cycles_give_no_growth": {"left_on_each_nm2": {"Si*": 14, "Br*": 5.5, "SiBr*": 0.2}, "most_limiting_step": "SiBr2* → SiBr2(g), in the dose and purge of Si2H6. Its barrier on the bare face is 2.17 eV. Made ten times faster both ways, it raises the growth a few cycles later from 0.08 to 0.2, the most of 10 tried that pile up no residue. Over the last 20 of 200 more cycles the mean growth is 0.2 with that haste, and 0.08 without."}}, "r²SCAN+rVV10": {"°C": [100, 150, 200, 250, 300, 350, 400], "Ti in a cycle": [0, 0, 0, 0.006, 0.077, 0.37, 0.83], "Si in a cycle": [0, 0, 0, 0.012, 0.15, 0.74, 1.7], "Ti from the precursor alone": [0, 0.012, 0, -0.019, -0.022, "etches all within reach", "etches all within reach"], "at_300_°C_where_the_cycles_give_no_growth": {"left_on_each_nm2": {"Si*": 14, "Br*": 5.4, "SiBr*": 0.34}, "most_limiting_step": "SiBr2* → SiBr2(g), in the dose and purge of Si2H6. Its barrier on the bare face is 2.56 eV. Made ten times faster both ways, it raises the growth a few cycles later from 0.077 to 0.21, the most of 11 tried that pile up no residue. Over the last 20 of 200 more cycles the mean growth is 0.21 with that haste, and 0.077 without."}}, "optB88-vdW": {"°C": [100, 150, 200, 250, 300, 350, 400], "Ti in a cycle": [0, 0, 0.023, 0.21, 0.47, 0.75, 1.5], "Si in a cycle": [0.0073, 0, 0.045, 0.42, 0.94, 1.5, 3.1], "Ti from the precursor alone": [0, 0, 0, 0, -0.012, "etches all within reach", "etches all within reach"], "at_225_°C_where_the_cycles_give_no_growth": {"left_on_each_nm2": {"Si*": 14, "Br*": 5.4, "SiBr*": 0.076}, "most_limiting_step": "SiBr2* → SiBr2(g), in the dose and purge of Si2H6. Its barrier on the bare face is 2.13 eV. Made ten times faster both ways, it raises the growth a few cycles later from 0.087 to 0.19, the most of 9 tried that pile up no residue. Over the last 20 of 200 more cycles the mean growth is 0.19 with that haste, and 0.087 without."}}, "RPBE": {"outcomes": {"50 to 650 °C": "no growth of TiSi2"}, "°C": [100, 150, 200, 250, 300, 350, 400], "Ti in a cycle": [0, 0, 0, 0, 0, 0, 0], "Si in a cycle": [0, 0, 0, 0, 0.0071, 0.02, 0], "Ti from the precursor alone": [0, 0, 0, 0, 0, 0, 0], "still_changing_in_the_last_cycle": "375 to 400 and 525 °C", "at_400_°C_where_the_cycles_give_no_growth": {"left_on_each_nm2": {"Si*": 4.4}, "most_limiting_step": "TiBr4* → TiBr3* + Br*, in the dose and purge of TiBr4. Its barrier on the bare face is 0.31 eV. Made ten times faster both ways, it raises the growth a few cycles later from 0.00017 to 0.0016, the most of 11 tried that pile up no residue. Over the last 20 of 200 more cycles the mean growth is 0.0017 with that haste, and 0.00018 without."}}, "rev-vdW-DF2, if every adsorbate crowds every other": {"50 to 325 °C": "no growth of TiSi2", "425 to 650 °C": "no growth of TiSi2"}}, "one_simulated_cycle": {"about": "Cycle 4 of rev-vdW-DF2's simulation at 325 °C, on each nm². Only the largest amounts are given.", "doses": [{"dose": "TiBr4", "gases_given_off_less_taken_up": {"TiBr4(g)": -1.3, "SiBr2(g)": 1.1, "TiBr3(g)": 0.01}, "left_after_its_purge": {"Si*": 9.2, "Br*": 5.1, "SiBr*": 1.9}, "change_in_solids": {"TiSi2(s)": 1.3}}, {"dose": "Si2H6", "gases_given_off_less_taken_up": {"H2(g)": 7.7, "Si2H6(g)": -2.6, "SiBr2(g)": 1.5}, "left_after_its_purge": {"Si*": 15, "Br*": 4.0}, "change_in_solids": {}}]}, "simulated_window_up_to_400_°C": {"rev-vdW-DF2": "250 to 400 °C", "r²SCAN+rVV10": "325 to 400 °C", "optB88-vdW": "250 to 400 °C", "RPBE": "none", "agreement": "The functionals disagree on whether there is one.", "rev-vdW-DF2, if every adsorbate crowds every other": "350 to 400 °C", "rev-vdW-DF2, if a metal atom can join or leave the film with one halogen, as at a kink": "250 to 400 °C"}}